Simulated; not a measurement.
{"kind": "the pinning of a ferroelectric domain wall by a point defect", "material": "Hf₀.₅Zr₀.₅O₂ (ordered, in planes that alternate along c)", "phase": "the polar orthorhombic phase (Pca2₁), with its long axis a, its polar and spacer layers of oxygen stacked along b, and its polar axis c. Its non-polar parent is taken as the cubic fluorite", "condition": "a bulk crystal strained across its polar axis, by +1% in both directions, with c relaxed, as in a film", "wall": "180° wall on (010), with the tetragonal pattern kept and the polar layers in register", "domains": "B is A under the operation (−a,b,−c) about a cation's site of the cubic fluorite. The tetragonal pattern is the oxygen columns' alternating shift along a.", "route": "As the wall moves, each oxygen stays within its own tetrahedron of cations.", "defect": "Y in place of Hf, with a charge of −1", "site": "at (0, 0, 0) of the non-polar parent's cell", "method": "Plane-wave PAW DFT at 0 K, with no applied field and no zero-point energy, in our DFT code, whose builds are named with the runs below. The main method is r²SCAN+rVV10, on whose forces the structures were relaxed. The periodic cell has 216 sites and two walls, and is 46 Å long. Its vectors are held at the clean cell's, midway through a step. The defect repeats every 7.3 Å along the wall, one to 53 Å², and every energy is for that area. A uniform background balances its charge, with no correction. Its images make a charged sheet, whose field can attract a wall that is more polarisable than a domain. One wall was put at 4 places, 5.1 Å apart. At each, the defect began on its own site, wherever the switching had carried that, and its diffusion wasn't searched. Deep in a domain the defect lies 14.1 Å or more from either wall. Each time DFT relaxed it, the learned potential PET-MAD then relaxed 11 shaken copies, and DFT tried the lowest other forms that it found, and those from the wall's other places, if any. PET-MAD also relaxed up to 12 starts each time with one nearby oxygen moved by about 1 Å. DFT tried up to three low forms from those, and any like forms from the other places, short of a hop, which lowered none of the structures. A wall's stated distance leaves out any slide or lean of under a fifth of a step. At its lowest place, the host's moves and any empty site count from a clean cell whose wall lies only about there, which can shift them by 0.1 Å or more. A climbing elastic band joins each place to the next. It began on the clean wall's path, and on another too where PET-MAD found a lower one from other orders of the moving rows. Those bands passed a lower form, which was relaxed as a further place, without shaken copies. Its band was split there, and the parts were relaxed again. So no one barrier is given for the step through the defect. The values in r²SCAN, PBEsol, LDA and HSE06 are single points on the main method's structures, stretched to each one's own lattice, which tend to agree better than separate relaxations would. At this wall the LDA can favour the form halfway through a step, where it usually has no point. So its barriers, which count from a band's ends, can lie far under its highest climbs, as they did by 21 to 69% in three alloys that are rich in Zr. Our DFT code's energies are on a shifted 2×2×1 k-mesh, at a cutoff of 540 eV (510 in HSE06). Its search for lower electronic states was on for each of those points, which were closed shells, without spin.", "numerical_checks": "For 55 cases in AlN, GaN and ZnO, a cell of 1.5 or 2 times the area, with longer columns, changed 54 bindings by 0.012 eV on average (7% of their mean size, and 0.15 eV at most, though some under 0.04 eV rose by half or more), and one by 0.22 eV, or 46% (GaN's N vacancy with a charge of +3, which took another form in the wider cell). But the barrier through the defect, less the clean wall's, fell in 46 of the 47 that have one, on average by about 100% of its mean size, and in nine enough to change its sign. For three defects in PbTiO₃, at 2.25 times the area, those two changes were 27% and 87%. For six at HfO₂'s Pbca wall, at twice the area, they were 7% and 104%, and for a charged vacancy the second changed sign. At another of HfO₂'s (010) walls three bindings fell by 8 to 38%, most for a charged vacancy that had held the wall partway through a step. So barriers, and such bindings, hold only for the cell that is named. Other walls of fluorites, and the niobates, hadn't been compared so. In 16 cases VASP's bindings on the same structures differed by 4% on average. Three times as many shaken copies changed none of 15 defects in AlN, HfO₂ and PbTiO₃ by over 1 meV, but shakes can miss a lower form altogether. Only fluorites can have had such starts, and the method says if they did. ", "series": ["The 180° wall on (010), with the tetragonal pattern kept and the polar layers in register, moving so that each oxygen stays within its own tetrahedron of cations, in Hf₀.₅Zr₀.₅O₂ (ordered, in planes that alternate along c), a bulk crystal strained across its polar axis, by +1% in both directions, with c relaxed, as in a film, with a defect at (0, 0, 0) of the non-polar parent's cell, in a supercell of 216 sites, changing the defect", "The 180° wall on (010), with the tetragonal pattern kept and the polar layers in register, moving so that each oxygen stays within its own tetrahedron of cations, in Hf₀.₅Zr₀.₅O₂ (ordered, in planes that alternate along c), with Y in place of Hf, with a charge of −1, at (0, 0, 0) of the non-polar parent's cell, changing the biaxial strain"], "lab_check": "No measured wall energy, barrier or binding energy was found for HfO₂ or ZrO₂, so these values are unchecked. Of the first twelve 180° walls calculated in Hf₀.₅Zr₀.₅O₂, the main method's lowest is the one that is locally Pbca, which is the one that has been imaged (PMC8814215). That is a weak test, since earlier calculations agree. A preprint's line scans find more La at two of HfO₂'s walls than in the domains (arXiv:2603.15041), and our mark, set beforehand, was that La paired with a vacancy binds by over 0.05 eV at more than half of the walls. It does so at four of the six that were calculated, one of them by only 0.07 eV, and the other two give no binding, since the vacancy hops. That too is weak, as it tests only a sign, and our rule for telling a hop was settled after those runs.", "frame": "The wall lies in the xy plane, with the domain A above it and B below, and a step moves it upwards, so that B grows. From the non-polar parent, A's cations are shifted against its anions towards +x, and B's towards −x, and at a 90° wall both towards +z as well. A row is a line of atoms along x.", "meanings": "The binding energy is how far the lowest of the wall's places lies below the defect deep in the domain that it prefers. It's about zero or negative for a defect that repels the wall. The highest climb is the largest rise from any place to a later one as the wall passes, where steps beyond those calculated are taken to have the clean barrier.", "binding_energy_eV": {"r²SCAN+rVV10": 0.005, "r²SCAN": 0.002, "PBEsol": 0.008, "LDA": 0.1, "HSE06": 0.004}, "energy_deep_in_B_less_that_deep_in_A_eV": {"r²SCAN+rVV10": 0.0, "r²SCAN": 0.001, "PBEsol": 0.0, "LDA": -0.001, "HSE06": 0.001}, "clean_wall's_barrier_eV": {"r²SCAN+rVV10": 0.187, "r²SCAN": 0.203, "PBEsol": 0.179, "LDA": 0.138, "HSE06": 0.206}, "highest_climb_to_pass_the_defect_upwards_and_downwards_eV": {"r²SCAN+rVV10": [0.303, 0.308], "r²SCAN": [0.286, 0.288], "PBEsol": [0.292, 0.3], "LDA": [0.302, 0.399], "HSE06": [0.276, 0.28]}, "agreement": "The methods agree on the sign of the defect's binding energy to the wall, and span 98% of the largest value. The methods agree on the sign of the highest climb to pass the defect, in the harder direction, less the clean wall's barrier, and span 72% of the largest value.", "as_the_wall_passes": {"states": ["defect deep in A", "wall 9.0 Å below the defect", "top of band 1", "wall 3.8 Å below the defect", "top of band 2", "wall 1.3 Å below the defect", "top of band 3", "wall 1.3 Å above the defect", "top of band 4", "wall 6.3 Å above the defect", "defect deep in B"], "energies_eV": {"r²SCAN+rVV10": [0.0, 0.013, 0.303, 0.152, 0.178, 0.01, 0.095, 0.049, 0.238, -0.005, 0.0], "r²SCAN": [0.0, 0.011, 0.286, 0.137, 0.165, 0.052, 0.1, 0.05, 0.24, -0.002, 0.001], "PBEsol": [0.0, 0.01, 0.292, 0.141, 0.163, -0.004, 0.089, 0.047, 0.226, -0.008, 0.0], "LDA": [0.0, 0.011, 0.298, 0.157, 0.163, -0.101, 0.058, 0.038, 0.201, -0.014, -0.001], "HSE06": [0.0, 0.008, 0.276, 0.12, 0.141, 0.038, 0.087, 0.046, 0.236, -0.004, 0.001]}}, "in_r²SCAN+rVV10": {"clean_wall_energy_mJ_per_m2": 322, "single_domain": {"lattice_Å": {"a": 5.303, "b": 5.089, "c": 5.032}, "tensile_stress_GPa": {"a": 4.4, "b": 4.6, "c": 0.0}, "change_of_polarisation_as_the_wall_passes_by_Berry_phases_µC_per_cm2": 100.6}, "deep_in_A": {"Y in place of Hf": {"distances_to_the_nearest_counter_ions_Å": [2.17, 2.23, 2.27, 2.28, 2.3, 2.35, 2.36, 3.2], "Bader_charge": 2.25}, "furthest_move_of_a_host_atom": "O, by 0.18 Å"}, "deep_in_B": {"Y in place of Hf": {"distances_to_the_nearest_counter_ions_Å": [2.17, 2.23, 2.27, 2.28, 2.3, 2.35, 2.36, 3.2], "Bader_charge": 2.25}, "furthest_move_of_a_host_atom": "O, by 0.18 Å"}, "at_the_lowest_of_the_wall's_places": {"Y in place of Hf": {"distances_to_the_nearest_counter_ions_Å": [2.17, 2.24, 2.26, 2.28, 2.29, 2.37, 2.37, 3.16], "Bader_charge": 2.25}, "furthest_move_of_a_host_atom": "O, by 0.18 Å"}}, "from_the_last_filled_level_to_the_first_empty_one_on_the_k-mesh_deep_in_A_deep_in_B_and_at_the_lowest_place_eV": {"about": "The charged sheet bends the bands across this cell, which can narrow these by 1 eV or more, and in a squat cell its images can widen them. So they're neither the crystal's gap nor a lone defect's level.", "r²SCAN+rVV10": [4.3, 4.31, 4.15], "HSE06": [5.36, 5.37, 5.23], "with_the_walls_and_no_defect": {"r²SCAN+rVV10": 4.42, "HSE06": 5.54}}, "structure_in_r²SCAN+rVV10": {"about": "The atoms within 3.9 Å of the defect at the lowest of the wall's places, in Å from it.", "atoms": ["Y 0.000 0.000 0.000", "O -0.787 0.875 -1.825", "O 1.300 1.414 1.150", "O 1.938 -0.613 -0.998", "O -1.297 -1.155 1.482", "O -0.785 -1.875 -1.048", "O -1.288 1.623 1.145", "O 1.298 -1.357 1.447", "O 1.740 2.037 -1.672", "O -3.224 -0.564 -0.970", "Zr 2.523 -2.366 0.024", "Zr -2.534 -2.367 0.039", "Zr 2.511 0.272 2.426", "Zr -2.527 0.276 2.419", "Hf -0.018 -2.672 2.384", "Hf -0.001 2.648 2.416", "O -0.651 3.454 -0.967", "Zr 2.499 0.286 -2.691", "Zr -2.556 0.295 -2.697", "Hf -0.038 2.591 -2.710", "O -0.849 0.969 3.584", "Hf -0.032 -2.704 -2.694", "Zr 2.498 2.936 0.039", "Zr -2.510 2.938 0.024"]}, "run_times": ["r²SCAN+rVV10 relaxation of the unit cell in our DFT code, with starts or steps proposed by the learned potential PET-MAD, and its Berry phases, 2 runs (12 atoms): 55 to 118 s each on 8 vCPUs (AMD EPYC).", "r²SCAN+rVV10 relaxations and elastic bands of a clean wall in our DFT code, with starts or steps proposed by the learned potential PET-MAD and a rough term for long-range fields (108 atoms): 3,189 s on 16 vCPUs (Intel Xeon).", "r²SCAN+rVV10 single points in our DFT code, with a search for lower electronic states, 3 runs (108 to 216 atoms): 496 to 3,026 s each on 16 vCPUs (AMD EPYC).", "r²SCAN+rVV10 relaxations and elastic bands of the clean wall in the defect's cell, in our DFT code, with starts or steps proposed by the learned potential PET-MAD (216 atoms): 3,332 s on 32 vCPUs (Intel Xeon).", "r²SCAN+rVV10 relaxations of the defect with the wall at one place, in our DFT code, with starts or steps proposed by the learned potential PET-MAD, 7 runs (216 atoms): 160 to 790 s each on 16 vCPUs (AMD EPYC, Intel Xeon).", "r²SCAN+rVV10 relaxations in our DFT code, where the defect's forms at the wall's places differed, from each other's, 2 runs (216 atoms): 11 to 1,110 s each on 16 vCPUs (Intel Xeon).", "a search by the learned potential PET-MAD for forms of the defect with one anion moved far, and r²SCAN+rVV10 relaxations in our DFT code of any low ones, 6 runs: 104 to 191 s each on 16 vCPUs (AMD EPYC, Intel Xeon).", "r²SCAN+rVV10 elastic bands of one step of the wall, in our DFT code, with starts or steps proposed by the learned potential PET-MAD, 3 runs (216 atoms): 2,014 to 3,105 s each on 16 vCPUs (AMD EPYC, Intel Xeon).", "r²SCAN+rVV10 elastic band in our DFT code, repeated with more images, with starts or steps proposed by the learned potential PET-MAD, 2 runs (216 atoms): 1,747 to 4,850 s each on 16 vCPUs (Intel Xeon).", "r²SCAN relaxation of the unit cell in our DFT code, with starts or steps proposed by the learned potential PET-MAD, and its Berry phases, 2 runs (12 atoms): 61 to 97 s each on 8 vCPUs (AMD EPYC).", "r²SCAN single points in our DFT code, with a search for lower electronic states, 2 runs (216 atoms): 2,855 to 7,409 s each on 16 vCPUs (Intel Xeon).", "PBEsol relaxation of the unit cell in our DFT code, with starts or steps proposed by the learned potential PET-MAD, and its Berry phases, 2 runs (12 atoms): 62 to 91 s each on 8 vCPUs (AMD EPYC).", "PBEsol single points in our DFT code, with a search for lower electronic states, 2 runs (216 atoms): 517 to 954 s each on 16 vCPUs (Intel Xeon).", "LDA relaxation of the unit cell in our DFT code, with starts or steps proposed by the learned potential PET-MAD, and its Berry phases, 2 runs (12 atoms): 55 to 94 s each on 8 vCPUs (AMD EPYC).", "LDA single points in our DFT code, with a search for lower electronic states, 2 runs (216 atoms): 250 to 661 s each on 16 vCPUs (AMD EPYC, Intel Xeon).", "HSE06 relaxation of the unit cell in our DFT code, with starts or steps proposed by the learned potential PET-MAD, 2 runs (12 atoms): 60 to 105 s each on 8 vCPUs (AMD EPYC).", "HSE06 single points in our DFT code, with a search for lower electronic states, 2 runs (216 atoms): 3,801 to 13,413 s each on 32 vCPUs (Intel Xeon)."]}